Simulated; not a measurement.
{"film": "amorphous Ga–Zn oxide (Ga:Zn = 1:2)", "defect": "an oxygen vacancy", "method": "Plane-wave PAW DFT in VASP 6.6.1, with the potentials In_d, Ga_d_GW, Zn, O and H, at 450 eV, in a periodic amorphous cell of about 72 metal atoms, made self-consistent at the one k-point (¼, ¼, ¼). Each run begins with a rough one in PBEsol, which in a charged cell gives a BRMIX warning, as it starts from neutral atoms. Every run is a single point at a structure that r²SCAN relaxed in our DFT code, in a cell that a learned potential had quenched. A defect's structure is a minimum from a search about one site. It needn't be the lowest there, nor its charge the stable one. The cell has one defect for about 100 O, and a uniform background cancels any charge. Its O are matched to the perfect film's by the least movement, which also names any vacant site, and a distance from the defect is from the nearest of that site and its H. The O K edge is the absorption of X-rays by one O's 1s electron, in the dipole approximation, as the mean of three polarisations. The cell is made self-consistent, without spin, with a whole 1s electron or half of one taken from that O and from the cell, in the meta-GGA r²SCAN or LAK. With that density held, the empty levels are found at four special k-points. A line's energy is its level, plus the cost in total energy of the whole hole in the same functional, plus one constant for each method, which puts crystalline ZnO's highest peak at 537.6 eV, the median of seven published spectra, which span 1.1 eV. Lines are Gaussians, 1 eV wide at half height, and there are no vibrations or excitations of a second electron. Everything is for 528 to 548 eV. The edge is where the cross-section first reaches 0.25 Mb, the mean energy is weighted by it, and a peak is a maximum that stands out by 3% of the highest. An initial-state shift is the depth of r²SCAN's 1s level with no hole, less the mean in the perfect cell. For that, the levels of the half of the atoms that lie furthest from the defect are aligned with the perfect cell's. The O is the hydroxyl's, or at a vacancy the one within 4 Å whose level the vacancy changes most, up or down. It's compared with the O at the same site of the perfect film. A film's spectrum would be the mean over all its O. In, Ga and Zn count as bonded to O within 2.65, 2.35 and 2.5 Å, and to H within 2.45, 2.2 and 2.25, and H to O within 1.3.", "film's_making": "The film is modelled by 7 cubic, periodic and stoichiometric cells of 156 atoms, with no surface and no hydrogen of their own. A learned potential cooled each from a melt, at 30 K/ps from 1,900 to 700 K, at no pressure. Most compositions were cooled more slowly, but those like this one then tend to crystallise. 1 more of this film's cells was dropped for beginning to crystallise. r²SCAN relaxed the cells to zero pressure, though a cube keeps a shear stress of about 1 GPa, and aged them: it put a vacancy (neutral, and +2) or a proton at each O, or a hydride beside each metal atom, relaxed, undid that and relaxed again, and kept any form that was over 0.04 eV lower with no O–O or metal–metal bond. A wider search can still find lower ones. A sputtered or ALD film isn't made so, and its structure may differ.", "known_errors": "At three sites in r²SCAN with a whole hole, a 3×3×3 mesh in place of the four k-points changed the cross-section by 1% on average, and moved the edge and peaks by at most 0.1 eV, though a faint peak can come or go. No larger cell was tried, and no second code has repeated a spectrum.", "lab_check": "Six measured peaks of crystalline β-Ga₂O₃, In₂O₃ and Mg(OH)₂ were compared with our nearest ones. On the scale that we had fixed beforehand, from the highest peaks of ZnO and MgO, r²SCAN's with a whole hole were 1.0 eV off on average, or 30% of the peaks' spacing, which misses our bar of 15%. That matched different peaks of MgO, so after seeing the spectra we set the scale here on ZnO alone. On it the miss is 0.5 eV (15%) with a whole hole in either functional, which is no fresh test. Half a hole does as well on the oxides, but gives no separate first peak in the hydroxide. The heights weren't checked, and we found no measured spectrum of a film like these or of a defect.", "series": "O K edges: oxygen vacancies in amorphous Ga–Zn oxide (Ga:Zn = 1:2)", "cell": {"name": "cell 3, site 128", "atoms_with_no_defect": "Ga24 Zn48 O84", "side_Å": 12.61, "film's_density_g/cm³": 5.14}, "charge": "0", "metals_about_the_vacant_site_in_the_perfect_film": "GaZn3", "atoms_within_4_Å_of_the_defect_or_described_below,_by_their_numbers_in_this_cell,_xyz_in_Å": "the vacant site: 0.00 0.00 0.00; Ga 3: 0.51 0.73 1.08; Zn 53: 1.03 -1.15 -0.57; Zn 61: -2.14 -0.47 -0.29; Zn 32: -0.12 1.04 -2.01; O 115: 0.04 -0.93 -2.37; O 92: -1.90 1.23 -1.20; O 77: -1.44 -2.22 -0.13; O 104: -0.22 2.55 0.98; O 94: -0.24 0.40 2.78; O 117: 2.27 1.19 1.27; O 80: 2.84 -0.58 -1.08; O 86: 1.40 2.38 -1.61; Zn 67: 2.90 1.30 -0.58; Zn 45: -0.27 -3.11 1.09; O 123: 1.39 -3.03 -0.03; Zn 50: -1.86 2.81 -0.09; Zn 57: -1.88 -0.59 2.81; O 120: -3.33 -0.16 1.48; O 109: -3.22 -0.94 -1.93; Zn 55: 0.93 3.81 -0.32; Zn 39: -1.80 -1.48 -3.22", "about_this_form": ["In r²SCAN this form's highest filled level lies 0.3 to 0.7 eV under the conduction edge. "], "O": "atom 92", "is": "the most changed O within 4 Å", "neighbours_(and_how_many_O_each_metal_has)": "Zn at 1.93 Å (4 O), Zn at 1.94 Å (4 O), Zn at 1.96 Å (4 O), Zn at 2.05 Å (5 O)", "from_the_defect_Å": 2.56, "in_the_perfect_film": "Zn at 1.91 Å (4 O), Zn at 1.96 Å (5 O), Zn at 1.99 Å (5 O), Zn at 2.00 Å (5 O)", "moved_from_there_Å": 0.14, "initial-state_shift_in_r²SCAN_eV": -0.02, "of_which_the_change_from_the_perfect_film_eV": 0.44, "absorption_in_the_perfect_film": {"cross-section_in_Mb_at_every_0.5_eV_from_528_eV": {"r²SCAN, whole hole": "0.00 0.00 0.00 0.00 0.00 0.00 0.03 0.09 0.19 0.31 0.46 0.64 0.86 1.08 1.20 1.16 1.00 0.85 0.76 0.69 0.64 0.59 0.57 0.55 0.52 0.47 0.42 0.39 0.41 0.46 0.47 0.46 0.52 0.54 0.47 0.40 0.42 0.45 0.46 0.44 0.42", "r²SCAN, half a hole": "0.00 0.00 0.00 0.00 0.01 0.03 0.07 0.14 0.22 0.30 0.40 0.54 0.74 0.99 1.15 1.18 1.15 1.07 0.96 0.91 0.87 0.82 0.76 0.69 0.62 0.55 0.49 0.48 0.53 0.56 0.53 0.59 0.66 0.60 0.51 0.49 0.51 0.54 0.54 0.53 0.52", "LAK, whole hole": "0.00 0.00 0.00 0.00 0.00 0.01 0.04 0.11 0.21 0.33 0.49 0.71 0.92 1.06 1.13 1.06 0.93 0.82 0.72 0.64 0.60 0.56 0.55 0.54 0.51 0.45 0.40 0.38 0.40 0.44 0.45 0.45 0.50 0.51 0.44 0.40 0.42 0.45 0.45 0.42 0.41"}, "peaks_in_eV_(and_Mb)": {"r²SCAN, whole hole": "535.1 (1.21), 544.3 (0.55), 546.9 (0.46)", "r²SCAN, half a hole": "535.4 (1.19), 542.4 (0.57), 544.0 (0.66)", "LAK, whole hole": "535.0 (1.13), 544.3 (0.52), 546.7 (0.45)"}, "edge_eV": {"r²SCAN, whole hole": 532.25, "r²SCAN, half a hole": 532.22, "LAK, whole hole": 532.16}, "mean_energy_eV": {"r²SCAN, whole hole": 538.98, "r²SCAN, half a hole": 539.26, "LAK, whole hole": 538.91}}, "absorption_with_the_defect": {"cross-section_in_Mb_at_every_0.5_eV_from_528_eV": {"r²SCAN, whole hole": "0.00 0.00 0.00 0.00 0.00 0.00 0.02 0.07 0.20 0.41 0.62 0.74 0.83 0.90 0.99 1.10 0.98 0.83 0.78 0.75 0.72 0.68 0.64 0.62 0.56 0.50 0.44 0.39 0.36 0.37 0.42 0.43 0.46 0.50 0.47 0.40 0.36 0.38 0.41 0.41 0.41", "r²SCAN, half a hole": "0.00 0.00 0.00 0.00 0.00 0.02 0.06 0.14 0.26 0.43 0.58 0.71 0.79 0.82 0.97 1.10 1.06 1.02 0.96 0.93 0.94 0.89 0.85 0.77 0.70 0.61 0.54 0.48 0.45 0.49 0.51 0.53 0.58 0.58 0.51 0.44 0.44 0.46 0.47 0.49 0.49", "LAK, whole hole": "0.00 0.00 0.00 0.00 0.00 0.01 0.03 0.10 0.24 0.44 0.64 0.77 0.85 0.86 0.95 1.03 0.91 0.79 0.73 0.69 0.68 0.65 0.63 0.60 0.54 0.48 0.42 0.38 0.36 0.37 0.40 0.40 0.43 0.48 0.45 0.38 0.36 0.39 0.40 0.40 0.40"}, "peaks_in_eV_(and_Mb)": {"r²SCAN, whole hole": "535.5 (1.10), 544.6 (0.50)", "r²SCAN, half a hole": "535.5 (1.10), 544.2 (0.59)", "LAK, whole hole": "535.4 (1.04), 544.5 (0.48)"}, "edge_eV": {"r²SCAN, whole hole": 532.14, "r²SCAN, half a hole": 531.96, "LAK, whole hole": 532.04}, "mean_energy_eV": {"r²SCAN, whole hole": 538.84, "r²SCAN, half a hole": 539.05, "LAK, whole hole": 538.77}}, "change_from_the_perfect_film_eV": {"edge": {"r²SCAN, whole hole": -0.11, "r²SCAN, half a hole": -0.26, "LAK, whole hole": -0.13}, "mean energy": {"r²SCAN, whole hole": -0.15, "r²SCAN, half a hole": -0.21, "LAK, whole hole": -0.14}}, "run_times": ["r²SCAN ground state, with core levels and field gradients, in VASP, 2 runs (155 to 156 atoms): 485 to 619 s each on 16 vCPUs (AMD EPYC).", "r²SCAN single point with a core hole, and its absorption at that density, in VASP, 2 runs (155 to 156 atoms): 1,755 to 1,890 s each on 16 vCPUs (AMD EPYC).", "r²SCAN single point with half a core hole, and its absorption at that density, in VASP, 2 runs (155 to 156 atoms): 1,962 to 2,651 s each on 16 vCPUs (AMD EPYC).", "LAK single point with a core hole, and its absorption at that density, in VASP, 2 runs (155 to 156 atoms): 1,171 to 2,148 s each on 16 vCPUs (AMD EPYC, Intel Xeon).", "LAK ground state, with core levels and field gradients, in VASP, 2 runs (155 to 156 atoms): 611 to 819 s each on 16 vCPUs (AMD EPYC, Intel Xeon)."]}